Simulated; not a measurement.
{"what": "The passage of one Cs atom through graphene with a six-atom hole (one ring) whose 6 rim atoms are replaced by O.", "series": ["Metals through graphene with a six-atom hole (one ring) whose 6 rim atoms are replaced by O (the metal changes)", "Cs through openings in graphene (the opening changes)"], "method": "Plane-wave PAW DFT in our DFT code, with a smooth cutoff about 540 eV, Gaussian smearing of 0.05 eV, a dipole correction and a search for lower electronic states at each minimum and top. Structures, and every value that names no other method, are from r²SCAN+rVV10 on a shifted 2×2 k-mesh, at its own lattice constant. The values of HSE06+rVV10, rev-vdW-DF2, RPBE are single points at those structures, and not their own minima or saddles. HSE06's rVV10 has our DFT code's own fitted damping. RPBE has no dispersion. Each value under energies includes the change that r²SCAN+rVV10 gave on a shifted 4×4 k-mesh. The periodic cell is neutral, with one guest, and the sheet free-standing, with no substrate, metal film or field. Energies are static, with no zero-point or thermal terms, and with collinear spin and no spin–orbit coupling.", "search": "The learned potential PET-MAD-S 1.6 proposed the structures: it dropped the atom on up to ten spots of each face (or of one, where they're alike) and put it at 16 random places in the sheet, all within 3.4 Å of the defect's middle, and relaxed 3 ways through, of which 1 had its minima relaxed in DFT. The minima and tops given here were then relaxed in r²SCAN+rVV10, with every atom free and the cell fixed, the tops by a climbing elastic band. The atom was also dropped into the widest channel in r²SCAN+rVV10 itself. The path is the lowest over all those hops, which may be joined through copies by symmetry. Hops that looked far lower than the highest weren't climbed. No path was tried on which the atom stays behind in place of one of the sheet's, so a lower route may exist.", "lab_check": "The barriers are unchecked, as we found no measured one for a metal's passage through a known opening. Against related measurements, mostly on supported sheets or bulk crystals, r²SCAN+rVV10 missed two of our marks. Taking a top under the free atom's energy plus 0.3 eV as passable, it gave 4 of 5 reported outcomes (3 of them inferred with DFT's help), but not the only one that was blocked, Au at bilayer silica. For K on graphene it gave a binding 46% (0.46 eV) stronger, and a height just over 7% lower, than those on graphite, against marks of 25% and 7%. It met our marks on 6 bond lengths in graphene's holes (1.2% off on average; 4 are EXAFS fits of N-doped carbon powders) and on adatoms' sites and magnetism (5 of 6 right, but not Co's site).", "known_errors": "The search can miss a lower path or minimum. A second one, with other random starts and twice the effort, moved 5 of 58 random cases' barriers by over 0.1 eV: one down by 0.4 eV (53%), and four up by 8 to 14%. Another learned potential led DFT to a barrier over 0.1 eV lower in 2 of 27 (by 4 to 5%), and to such a deeper minimum in 1 of 28 (by 7% of its binding). Cells about twice as large moved 10 barriers by 0.05 eV on average (1.5% of their mean, but 45% of the smallest), and their binding energies by up to 7%, though the cases that depend most on the k-mesh weren't among them. In 4 cases VASP, on the same structures, differed by up to 0.02 eV in the barrier (at most 8%) and up to 0.13 eV in the binding energy (29% of that one).", "definitions": "A minimum counts if the guest has pulled none of the sheet's atoms from its place and lies within 4.2 Å of the defect's axis, or else only where no other was found. A landing is the lowest such one that an atom dropped from that side relaxed into, which can lie within the sheet, or at which the proposed paths stopped at over 0.5 Å from the middle on that side, if the way from there has the same top. A barrier is the path's top over that landing, so it leaves out the energy to get away again afterwards. The binding energy is the free atom's and the empty sheet's, less that of the deepest minimum that counts, which needn't lie on the path. A height is over the sheet's middle plane, as that lies about the atom. The solid metal is bcc Cs.", "empty_sheet": {"cell": "C60O6", "unstrained_lattice_constant_A": 2.455, "faces_are_alike": true, "widest_straight_channel_radius_to_the_nuclei_A": 2.83, "buckling_A": 0.0, "cell_moment_muB": {"r²SCAN+rVV10": 0.0, "HSE06+rVV10": 0.0, "rev-vdW-DF2": 0.0, "RPBE": 0.0}, "work_function_of_the_upper_face_eV": 4.06, "about": "This is the lowest form that was found from starts near the plain cut. One whose atoms have hopped to other sites could be lower.", "largest_move_as_the_opening_relaxed_A": 0.04}, "free_atom_moment_muB": {"r²SCAN+rVV10": 1.0, "HSE06+rVV10": 1.0, "rev-vdW-DF2": 1.0, "RPBE": 1.0}, "outcome": "In r²SCAN+rVV10 the opening holds the atom 0.6 eV more tightly than the perfect sheet does, so getting away costs more than passing.", "energies": {"barrier_from_above_eV": {"r²SCAN+rVV10": 0.33, "HSE06+rVV10": 0.25, "rev-vdW-DF2": 0.35, "RPBE": 0.55}, "binding_energy_eV": {"r²SCAN+rVV10": 2.38, "HSE06+rVV10": 2.24, "rev-vdW-DF2": 2.13, "RPBE": 1.5}, "top_over_the_free_atom_eV": {"r²SCAN+rVV10": -2.05, "HSE06+rVV10": -1.99, "rev-vdW-DF2": -1.78, "RPBE": -0.94}, "deepest_minimum_over_the_solid_metal_eV": {"r²SCAN+rVV10": -1.6}, "top_over_the_solid_metal_eV": {"r²SCAN+rVV10": -1.28}, "deepest_minimum_over_an_adatom_on_the_perfect_sheet_eV": {"r²SCAN+rVV10": -0.63, "HSE06+rVV10": -0.59, "rev-vdW-DF2": -0.6, "RPBE": -0.4}, "top_over_an_adatom_on_the_perfect_sheet_eV": {"r²SCAN+rVV10": -0.31, "HSE06+rVV10": -0.34, "rev-vdW-DF2": -0.25, "RPBE": 0.15}}, "agreement": {"barrier_from_above": "The 4 functionals span 0.30 eV (91% of r²SCAN+rVV10's value), and agree on the sign.", "binding_energy": "The 4 functionals span 0.88 eV (37% of r²SCAN+rVV10's value), and agree on the sign.", "top_over_the_free_atom": "The 4 functionals span 1.11 eV (54% of r²SCAN+rVV10's value), and agree on the sign."}, "rates": {"about": "log₁₀ of the passages a second of an atom at the upper landing, by Arrhenius's law with an assumed, and not calculated, attempt frequency of 10¹³ per second. It leaves out getting away on the far side, and the atom's leaving by easier ways.", "at_100_C": {"r²SCAN+rVV10": 8.5, "HSE06+rVV10": 9.6, "rev-vdW-DF2": 8.3, "RPBE": 5.6, "spread_in_decades": 4.1}, "at_400_C": {"r²SCAN+rVV10": 10.5, "HSE06+rVV10": 11.1, "rev-vdW-DF2": 10.4, "RPBE": 8.9, "spread_in_decades": 2.2}}, "landing_from_above": {"height_A": 1.19, "nearest_neighbours_A": {"O": [3.06, 3.06, 3.06, 3.06, 3.06, 3.06]}, "guest_hirshfeld_moment_muB": 0.0, "guest_bader_charge_e": 0.94, "largest_move_of_a_sheet_atom_A": 0.02, "cell_moment_muB": {"r²SCAN+rVV10": 0.65, "HSE06+rVV10": 0.99, "rev-vdW-DF2": 0.0, "RPBE": 0.0}, "about_the_moments": "On the finer k-mesh r²SCAN+rVV10 gives the cell 0.0 μB, so these moments, and the splitting of any levels, come partly from the coarser one.", "work_function_of_the_upper_face_eV": 2.65}, "top_of_the_path": {"height_A": 0.0, "nearest_neighbours_A": {"O": [2.84, 2.84, 2.84, 2.84, 2.84, 2.84]}, "guest_hirshfeld_moment_muB": 0.0, "guest_bader_charge_e": 0.92, "largest_move_of_a_sheet_atom_A": 0.03, "cell_moment_muB": {"r²SCAN+rVV10": 0.64, "HSE06+rVV10": 0.99, "rev-vdW-DF2": 0.0, "RPBE": 0.0}, "about_the_moments": "On the finer k-mesh r²SCAN+rVV10 gives the cell 0.0 μB, so these moments, and the splitting of any levels, come partly from the coarser one.", "work_function_of_the_upper_face_eV": 3.03, "energy_of_bending_the_sheet_alone_eV": 0.1}, "path": {"about": "From above to below, in r²SCAN+rVV10, without the finer mesh. Energies count from the landing from above, and the images' include the smearing's entropy.", "steps": [{"minimum_eV": 0.0, "height_A": 1.19, "nearest_neighbours_A": {"O": [3.06, 3.06, 3.06, 3.06, 3.06, 3.06]}}, {"hop": "climbed", "top_eV": 0.33, "images_height_A": [1.19, 0.66, 0.0, -0.68, -1.19], "images_eV": [0.0, 0.13, 0.33, 0.13, 0.0], "images_cell_moment_muB": [0.7, 0.6, 0.6, 0.7, 0.7]}, {"minimum_eV": 0.0, "height_A": -1.19, "nearest_neighbours_A": {"O": [3.06, 3.06, 3.06, 3.06, 3.06, 3.06]}}], "crosses_this_far_from_the_axis_A": 0.0}, "structures": {"about": "Cartesian positions in Å, from r²SCAN+rVV10, of the guest and of 24 of the sheet's atoms about its way.", "cell": [[14.728, 0.0, 0.0], [-7.364, 12.755, 0.0], [0.0, 0.0, 14.0]], "empty": ["C -1.21 3.51 0.00", "O 0.00 2.83 0.00", "C 2.43 -2.80 0.00", "C 3.66 -3.53 0.00", "O 2.45 -1.41 0.00", "O 2.45 1.41 0.00", "C 3.64 0.70 0.00", "C 1.21 3.51 0.00", "C 2.43 2.80 0.00", "C 1.23 4.93 0.00", "C 3.64 -0.70 0.00", "C 3.66 3.53 0.00", "C -3.66 -3.53 0.00", "C -3.64 0.70 0.00", "C -1.23 -4.93 0.00", "C -2.43 -2.80 0.00", "C -1.21 -3.51 0.00", "C -3.64 -0.70 0.00", "O -2.45 -1.41 0.00", "O -2.45 1.41 0.00", "C -3.66 3.53 0.00", "C -2.43 2.80 0.00", "O 0.00 -2.83 0.00", "C 1.21 -3.51 0.00"], "landing_from_above": ["Cs 0.00 0.00 1.20", "C -1.22 3.52 0.00", "O 0.00 2.82 0.02", "C 2.43 -2.82 0.00", "C 3.66 -3.53 -0.01", "O 2.44 -1.41 0.01", "O 2.44 1.41 0.02", "C 3.66 0.70 0.00", "C 1.22 3.51 0.01", "C 2.43 2.81 0.01", "C 1.23 4.94 0.00", "C 3.66 -0.70 0.00", "C 3.66 3.53 0.01", "C -3.66 -3.53 0.01", "C -3.66 0.70 0.00", "C -1.23 -4.94 0.01", "C -2.43 -2.81 0.01", "C -1.22 -3.51 0.01", "C -3.66 -0.70 0.01", "O -2.44 -1.41 0.02", "O -2.44 1.41 0.02", "C -3.66 3.53 -0.01", "C -2.43 2.82 0.00", "O 0.00 -2.82 0.02", "C 1.22 -3.52 0.00"], "top_of_the_path": ["Cs 0.00 0.00 0.00", "C -1.23 3.53 0.00", "O 0.00 2.84 0.00", "C 2.44 -2.83 0.00", "C 3.67 -3.54 0.00", "O 2.46 -1.42 0.00", "O 2.46 1.42 0.00", "C 3.67 0.70 0.00", "C 1.23 3.52 0.00", "C 2.44 2.82 0.00", "C 1.23 4.95 0.00", "C 3.67 -0.70 0.00", "C 3.67 3.54 0.00", "C -3.67 -3.54 0.00", "C -3.67 0.70 0.00", "C -1.23 -4.95 0.00", "C -2.44 -2.82 0.00", "C -1.23 -3.52 0.00", "C -3.67 -0.70 0.00", "O -2.46 -1.42 0.00", "O -2.46 1.42 0.00", "C -3.67 3.54 0.00", "C -2.44 2.83 0.00", "O 0.00 -2.84 0.00", "C 1.23 -3.53 0.00"]}, "run_times": ["relaxation with r²SCAN+rVV10 in our DFT code (2 atoms): 4 s on 8 vCPUs (AMD EPYC).", "starting structures, relaxed by the learned potential PET-MAD-S 1.6 (66 atoms): 47 s on 4 vCPUs (AMD EPYC).", "r²SCAN+rVV10 relaxations in our DFT code, with searches for lower electronic states, 7 runs (66 to 67 atoms): 65 to 339 s each on 16 vCPUs (AMD EPYC, Intel Xeon).", "a search for resting places and paths, by the learned potential PET-MAD-S 1.6 (67 atoms): 224 s on 8 vCPUs (Intel Xeon).", "r²SCAN+rVV10 climbing elastic band in our DFT code, with a search for lower electronic states at its top (67 atoms): 950 s on 16 vCPUs (Intel Xeon).", "single points in our DFT code, with searches for lower electronic states, by r²SCAN+rVV10, rev-vdW-DF2, RPBE, 4 runs (1 to 67 atoms): 75 to 563 s each on 16 vCPUs (AMD EPYC, Intel Xeon).", "HSE06+rVV10 single point in our DFT code, started from r²SCAN+rVV10's, with searches for lower electronic states, 3 runs (1 to 67 atoms): 16 to 28 s each on one H100.", "single points in our DFT code, with searches for lower electronic states, by r²SCAN+rVV10 (66 atoms): 168 s on 16 vCPUs (Intel Xeon).", "HSE06+rVV10 single point in our DFT code, started from r²SCAN+rVV10's, with searches for lower electronic states (66 atoms): 24 s on one H200.", "r²SCAN+rVV10 relaxation of the solid metal in our DFT code (1 atoms): 62 s on 8 vCPUs (Intel Xeon)."]}